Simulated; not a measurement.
{"formula": "CeOs4P12", "space_group": "Im-3", "property": "the elastic constants, and the bulk, shear and Young's moduli", "method": {"name": "small strains, starting from the crystal as relaxed in optB86b-vdW", "program": "VASP 6.6.1", "run_in": "optB86b-vdW", "as_run": ["VASP strained the relaxed crystal, in optB86b-vdW."], "in_general": "The cell is strained slightly along each independent direction, its atoms are relaxed, and the elastic constants are read from the stresses, in the ground state's own method and magnetic order. The moduli are Hill's means for a dense polycrystal at 0 K. They say how a perfect crystal gives at first, and nothing of when it yields or breaks. Our DFT code, VASP or ABINIT gives the forces and stresses, and our own scripts fit the constants to them. Outside our DFT code they also relax the atoms, and they correct VASP's stress for its cutoff."}, "notes": ["VASP strained the relaxed crystal, in optB86b-vdW."], "values": {"bulk_modulus_in_GPa": 179, "shear_modulus_in_GPa": 121, "Young's_modulus_in_GPa": 297}, "structure": {"cell": {"a": 8.103}, "sites": [["Ce", "2a", 0, 0, 0], ["Os", "8c", 0.25, 0.25, 0.25], ["P", "24g", 0, 0.1435, 0.3548]], "relaxed_in": "optB86b-vdW", "starting_structure": "a calculated one from the Materials Project"}, "notes_on_the_results": {"notes": ["Elastic constants in GPa (atoms relaxed under strains of about 1%): C₁₁ = 348, C₁₂ = 94.5, C₄₄ = 118.", "A polycrystal, by Hill's mean: bulk modulus 179 GPa, shear modulus 121 GPa, Young's modulus 297 GPa, Poisson's ratio 0.22."]}, "run_times": {"this_calculation": ["The learned potential PET-OMat, finite-difference Hessian to precondition DFT's relaxation, 2 runs (17 atoms): 9 s each on 4 vCPUs (AMD EPYC).", "VASP, optB86b-vdW relaxation in a fixed cell for the elastic constants, 2 runs (17 atoms, 8×8×8 k-mesh, 3 steps): 13 to 25 min each on 32 vCPUs.", "Together these used 20 vCPU-hours."]}}